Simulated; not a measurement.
{"material": "amorphous Al₀.₆Ti₀.₄O₁.₇ on InGaAs₂", "family": "amorphous insulators on silicon, germanium and other cubic channels", "design": {"channel": "InGaAs2", "host": "Al", "guest": "Ti", "share": 0.4, "nitrogen": 0}, "what": "one periodic stack of amorphous Al₀.₆Ti₀.₄O₁.₇ and InGaAs₂(001), with two interfaces", "formula": "Al36Ga24In24Ti24As40O114", "method": "A stack is periodic, with two abrupt interfaces on InGaAs₂(001), and has no native oxide, interlayer, hydrogen or fixed charge. Both of the channel's faces end in Ga and In. The insulator has just enough extra anions to take the electrons of the faces' cut bonds. The channel is an unstrained, ordered cell of eight atoms, and not a random alloy. The insulator was melted and quenched between the faces by the learned potential PET-MAD, with every mass set to 25 u, under restraints that keep the channel whole, its back bonds free of anions, the anions apart and the film unpolarised. Then r²SCAN relaxed it for up to about eight steps at one k-point, with the channel's inner planes held, and lined up the two sides by the potentials at their atoms. The insulator's edges are medians over 6 cells of the glass alone, which PET-MAD quenched and r²SCAN relaxed. They are from PBE0 with 1/ε∞ of exact exchange, in one snapshot of PET-MAD's zero-point and 300 K vibrations. The channel's edges are HSE06's at r²SCAN's lattice, with the valence edge raised as spin–orbit coupling raises r²SCAN's. The code is our DFT code, but for the channel's lattice and spin–orbit shift and the glass's ε∞, which are VASP's.", "check_against_measurements": {"summary": "This method failed its check, against internal photoemission from one group on 12 channels and photoemission from seven groups on silicon. Between channels, a change in the insulator's conduction edge over the channel's valence edge was 0.68 eV off (root mean square), where 0.5 was allowed and predicting no change gives 0.70. A change of insulator was 0.69 eV off for electrons, against 0.64, and 0.87 for holes, against 0.92. Without silica, both were about twice as far off as predicting no change. Against internal photoemission, the conduction edges of insulators other than silica lay 0.5 eV too low on silicon, on average, and 0.5 eV too high on germanium. Barriers for holes were 0.7 eV too high on average, and Al₂O₃'s and HfO₂'s on silicon 0.9 to 2.3 eV too high. Nine of the alloy channels weren't compared, SiGe among them. The channel's gap, which the barrier for electrons subtracts, is unchecked, as are the density, the permittivity and the bonds.", "properties": {}}, "caveats": ["The potential feels no long-range field, and it sets where the ions near the interface end up, and so the interface's dipole. Melting eight pairs again in r²SCAN moved their mean barriers by up to 0.7 eV, and the standard errors leave that out.", "A stack has a gap if r²SCAN gives it over 0.3 eV at its one k-point. The others are averaged in, and the mean is unsound if they are the majority.", "By our own rule, a cell is partly crystallised if its cations' strongest Bragg peak is over half a perfect crystal's. Glassy ones have 0.15 to 0.4 of it, and some lie between.", "The hybrid's gaps of these glasses can miss those of real films by about 2 eV either way. Silica's is 9.9 eV against a measured 8.9 (Afanas'ev and Stesmans, 2000)."], "against_photoemission": "This very pair wasn't compared. In the check's Al₂O₃ on InGaAs₂, the insulator's conduction edge over the channel's valence edge is 0.27 eV below one group's measured value, and the barrier for holes is 1.33 eV above what follows from that group's gap of the insulator. This design may miss by another amount.", "this_stack": {"electron_barrier_ev": 2.071, "hole_barrier_ev": 3.261, "r2scan_gap_at_one_k_point_ev": 1.421}, "mean_of_all_stacks": {"electron_barrier_ev": 2.024, "hole_barrier_ev": 3.308, "percent_with_a_gap": 100.0}, "partly_crystallised": false, "strongest_bragg_peak_of_the_cations": 0.162, "mean_atom_of_the_channel_faces": {"bonds_to_insulator_anions": 2.188, "bonds_to_insulator_cations": 0.438, "bonds_along_the_face": 0.0, "share_with_under_four_bonds": 0.0}, "largest_force_left_ev_angstrom": 0.079, "quench_ps": 13.8, "structure_from_learned_potential": {"lattice_angstrom": [[11.782, 0.0, 0.0], [0.0, 11.782, 0.0], [0.0, 0.0, 33.122]], "sites_fractional": [["Ga", 0.0404, 0.9834, 0.4455], ["In", 0.258, 0.2553, 0.4543], ["Ga", 0.9647, 0.5139, 0.4451], ["In", 0.3043, 0.7737, 0.4469], ["Ga", 0.5056, 0.0123, 0.4368], ["In", 0.7869, 0.266, 0.44], ["Ga", 0.4861, 0.4651, 0.4377], ["In", 0.7496, 0.7529, 0.4501], ["As", 0.1083, 0.3786, 0.4096], ["As", 0.3779, 0.1377, 0.3993], ["As", 0.1363, 0.8587, 0.399], ["As", 0.3958, 0.6223, 0.4004], ["As", 0.6213, 0.3608, 0.3962], ["As", 0.9034, 0.1129, 0.4036], ["As", 0.6192, 0.8708, 0.4001], ["As", 0.8768, 0.6416, 0.3971], ["Ga", 0.0054, 0.2511, 0.3585], ["In", 0.2518, 0.0038, 0.3557], ["Ga", 0.0045, 0.7529, 0.3543], ["In", 0.2436, 0.4973, 0.3594], ["Ga", 0.4969, 0.2471, 0.3535], ["In", 0.7548, 0.002, 0.3575], ["Ga", 0.5048, 0.7495, 0.3549], ["In", 0.7484, 0.5023, 0.3551], ["As", 0.1151, 0.125, 0.3112], ["As", 0.385, 0.375, 0.3112], ["As", 0.1151, 0.625, 0.3112], ["As", 0.385, 0.875, 0.3112], ["As", 0.6151, 0.125, 0.3112], ["As", 0.885, 0.375, 0.3112], ["As", 0.6151, 0.625, 0.3112], ["As", 0.885, 0.875, 0.3112], ["Ga", 0.0, 0.0, 0.2668], ["In", 0.25, 0.25, 0.2668], ["Ga", 0.0, 0.5, 0.2668], ["In", 0.25, 0.75, 0.2668], ["Ga", 0.5, 0.0, 0.2668], ["In", 0.75, 0.25, 0.2668], ["Ga", 0.5, 0.5, 0.2668], ["In", 0.75, 0.75, 0.2668], ["As", 0.1151, 0.375, 0.2223], ["As", 0.385, 0.125, 0.2223], ["As", 0.1151, 0.875, 0.2223], ["As", 0.385, 0.625, 0.2223], ["As", 0.6151, 0.375, 0.2223], ["As", 0.885, 0.125, 0.2223], ["As", 0.6151, 0.875, 0.2223], ["As", 0.885, 0.625, 0.2223], ["Ga", 0.0, 0.25, 0.1779], ["In", 0.25, 0.0, 0.1779], ["Ga", 0.0, 0.75, 0.1779], ["In", 0.25, 0.5, 0.1779], ["Ga", 0.5, 0.25, 0.1779], ["In", 0.75, 0.0, 0.1779], ["Ga", 0.5, 0.75, 0.1779], ["In", 0.75, 0.5, 0.1779], ["As", 0.1151, 0.125, 0.1334], ["As", 0.385, 0.375, 0.1334], ["As", 0.1151, 0.625, 0.1334], ["As", 0.385, 0.875, 0.1334], ["As", 0.6151, 0.125, 0.1334], ["As", 0.885, 0.375, 0.1334], ["As", 0.6151, 0.625, 0.1334], ["As", 0.885, 0.875, 0.1334], ["Ga", 0.0064, 0.9964, 0.0924], ["In", 0.2501, 0.2536, 0.0855], ["Ga", 0.9938, 0.5004, 0.0882], ["In", 0.2594, 0.7441, 0.0894], ["Ga", 0.5021, 0.9973, 0.0873], ["In", 0.7442, 0.2563, 0.0879], ["Ga", 0.5027, 0.5024, 0.0835], ["In", 0.748, 0.7451, 0.0872], ["As", 0.1045, 0.3738, 0.0392], ["As", 0.3947, 0.1268, 0.0425], ["As", 0.1308, 0.883, 0.0505], ["As", 0.3833, 0.6289, 0.0376], ["As", 0.6286, 0.38, 0.0353], ["As", 0.8819, 0.1155, 0.0526], ["As", 0.6053, 0.8664, 0.039], ["As", 0.8702, 0.6082, 0.0432], ["Ga", 0.9918, 0.2206, 0.0027], ["In", 0.2512, 0.0128, 0.9988], ["Ga", 0.998, 0.7514, 0.0179], ["In", 0.2107, 0.5357, 0.9986], ["Ga", 0.515, 0.2417, 0.9955], ["In", 0.7735, 0.9739, 0.0059], ["Ga", 0.4704, 0.7735, 0.9877], ["In", 0.7832, 0.4445, 0.9779], ["Ti", 0.4369, 0.7886, 0.643], ["Al", 0.197, 0.9763, 0.8341], ["O", 0.0962, 0.4973, 0.7099], ["Al", 0.8821, 0.5748, 0.6636], ["Al", 0.9052, 0.2329, 0.7347], ["Ti", 0.6168, 0.6391, 0.6728], ["O", 0.496, 0.3732, 0.6929], ["Al", 0.2549, 0.2539, 0.8503], ["O", 0.0112, 0.6523, 0.6487], ["Al", 0.8602, 0.9896, 0.6142], ["Ti", 0.1627, 0.6056, 0.6711], ["Al", 0.0836, 0.0303, 0.5994], ["O", 0.8919, 0.809, 0.8166], ["O", 0.4822, 0.549, 0.7746], ["O", 0.912, 0.5399, 0.9512], ["O", 0.5999, 0.3417, 0.8447], ["Ti", 0.721, 0.3164, 0.7985], ["O", 0.4676, 0.6937, 0.6878], ["Ti", 0.0131, 0.7572, 0.6049], ["O", 0.7671, 0.6824, 0.6603], ["O", 0.8744, 0.2803, 0.9676], ["O", 0.0752, 0.096, 0.9815], ["Al", 0.4062, 0.8947, 0.5186], ["Ti", 0.8709, 0.5763, 0.9026], ["Al", 0.3798, 0.4208, 0.7783], ["O", 0.406, 0.7443, 0.5187], ["Ti", 0.7734, 0.1682, 0.9446], ["O", 0.9404, 0.4864, 0.8652], ["Ti", 0.3359, 0.3976, 0.6825], ["Al", 0.6298, 0.1417, 0.6514], ["O", 0.4296, 0.7248, 0.8799], ["O", 0.4141, 0.0978, 0.7578], ["Al", 0.2088, 0.9062, 0.6535], ["O", 0.4759, 0.3441, 0.5498], ["O", 0.7869, 0.8369, 0.5054], ["Ti", 0.4014, 0.1287, 0.9083], ["Al", 0.5326, 0.0235, 0.7839], ["Al", 0.0066, 0.8019, 0.854], ["Ti", 0.7236, 0.8533, 0.8131], ["O", 0.5116, 0.9287, 0.5531], ["O", 0.9239, 0.8679, 0.989], ["O", 0.8434, 0.4271, 0.4633], ["O", 0.8539, 0.4912, 0.623], ["O", 0.6994, 0.2892, 0.4944], ["O", 0.2092, 0.9498, 0.7787], ["O", 0.8674, 0.5148, 0.7118], ["Al", 0.0919, 0.7389, 0.9347], ["O", 0.2991, 0.9205, 0.871], ["O", 0.8095, 0.0733, 0.5065], ["Ti", 0.328, 0.6136, 0.8979], ["Al", 0.7946, 0.7116, 0.5347], ["Ti", 0.0601, 0.7347, 0.5121], ["O", 0.3004, 0.3521, 0.7368], ["O", 0.5586, 0.7217, 0.9457], ["Ti", 0.3775, 0.6318, 0.7402], ["Al", 0.9882, 0.4934, 0.7476], ["O", 0.7589, 0.6891, 0.8972], ["O", 0.207, 0.7161, 0.4949], ["O", 0.0745, 0.9288, 0.8555], ["Al", 0.2604, 0.0935, 0.7683], ["Ti", 0.0445, 0.0898, 0.6937], ["Ti", 0.1827, 0.8419, 0.7365], ["O", 0.3487, 0.8587, 0.9692], ["O", 0.6482, 0.9302, 0.7745], ["Ti", 0.2971, 0.6888, 0.5499], ["Al", 0.6089, 0.5767, 0.8031], ["O", 0.6105, 0.1345, 0.5548], ["O", 0.7107, 0.4706, 0.7858], ["O", 0.254, 0.5645, 0.8567], ["O", 0.588, 0.2679, 0.6229], ["O", 0.2013, 0.3354, 0.6682], ["O", 0.2098, 0.0542, 0.6332], ["O", 0.2114, 0.7594, 0.6774], ["Al", 0.284, 0.4579, 0.5931], ["Al", 0.2546, 0.2178, 0.5628], ["Ti", 0.4557, 0.8816, 0.8598], ["O", 0.2235, 0.1231, 0.8203], ["Ti", 0.6092, 0.9967, 0.5845], ["O", 0.2108, 0.3511, 0.5718], ["Al", 0.4287, 0.4419, 0.5168], ["O", 0.8515, 0.3058, 0.824], ["Ti", 0.7096, 0.4543, 0.5011], ["Al", 0.6017, 0.4421, 0.8846], ["O", 0.3109, 0.5496, 0.6964], ["Al", 0.7421, 0.781, 0.6179], ["O", 0.1387, 0.0847, 0.4669], ["O", 0.1699, 0.1646, 0.7325], ["O", 0.3628, 0.9234, 0.6532], ["O", 0.5216, 0.0092, 0.8877], ["O", 0.2076, 0.5525, 0.6249], ["O", 0.3177, 0.7644, 0.7505], ["O", 0.2307, 0.7326, 0.9145], ["O", 0.6144, 0.5189, 0.6325], ["Ti", 0.9956, 0.382, 0.8289], ["O", 0.7437, 0.9712, 0.8462], ["O", 0.135, 0.7051, 0.5637], ["Al", 0.9763, 0.7274, 0.7841], ["O", 0.1424, 0.113, 0.5598], ["O", 0.4647, 0.4641, 0.9069], ["Al", 0.1758, 0.5857, 0.813], ["O", 0.413, 0.9107, 0.465], ["O", 0.2713, 0.5084, 0.9395], ["O", 0.0018, 0.6207, 0.4843], ["O", 0.053, 0.7716, 0.7423], ["O", 0.2843, 0.2634, 0.905], ["O", 0.7447, 0.0755, 0.6295], ["O", 0.7122, 0.17, 0.8957], ["Al", 0.5357, 0.3953, 0.642], ["O", 0.554, 0.4936, 0.4891], ["O", 0.6031, 0.1567, 0.7028], ["O", 0.736, 0.9046, 0.5843], ["O", 0.7497, 0.6191, 0.4954], ["O", 0.7678, 0.2597, 0.7509], ["Al", 0.9986, 0.9773, 0.962], ["O", 0.1106, 0.877, 0.613], ["O", 0.6629, 0.1492, 0.9812], ["O", 0.9361, 0.0828, 0.7295], ["O", 0.7208, 0.4622, 0.9165], ["O", 0.0058, 0.2492, 0.691], ["O", 0.4043, 0.1702, 0.8555], ["O", 0.9081, 0.6047, 0.7727], ["O", 0.3833, 0.1836, 0.6784], ["O", 0.9914, 0.3397, 0.7581], ["O", 0.3674, 0.4018, 0.469], ["O", 0.2695, 0.9373, 0.5285], ["O", 0.9879, 0.7148, 0.8976], ["O", 0.0739, 0.4896, 0.7962], ["Ti", 0.1342, 0.3188, 0.7168], ["O", 0.7304, 0.6714, 0.5802], ["O", 0.9347, 0.736, 0.5541], ["O", 0.6969, 0.6878, 0.7857], ["Al", 0.2623, 0.888, 0.924], ["O", 0.0957, 0.6727, 0.9816], ["O", 0.4454, 0.9265, 0.8103], ["O", 0.2901, 0.1859, 0.5109], ["O", 0.34, 0.5347, 0.5486], ["O", 0.7195, 0.4516, 0.5529], ["O", 0.3741, 0.168, 0.591], ["O", 0.5004, 0.3101, 0.7715], ["O", 0.3945, 0.4204, 0.6272], ["O", 0.3858, 0.3531, 0.9878], ["Ti", 0.6089, 0.6992, 0.8937], ["Al", 0.363, 0.0845, 0.6375], ["O", 0.0032, 0.8937, 0.4924], ["O", 0.1102, 0.8919, 0.9408], ["O", 0.5239, 0.0512, 0.6283], ["O", 0.2793, 0.5521, 0.7754], ["O", 0.5925, 0.7906, 0.6348], ["Al", 0.5087, 0.2287, 0.5776], ["O", 0.6058, 0.8085, 0.8526], ["O", 0.9477, 0.991, 0.5694], ["Al", 0.6799, 0.1419, 0.5066], ["O", 0.9836, 0.0523, 0.6417], ["Al", 0.7349, 0.5266, 0.5976], ["O", 0.3493, 0.3469, 0.8229], ["Al", 0.8814, 0.9539, 0.5219], ["Al", 0.2023, 0.0596, 0.5139], ["Ti", 0.4771, 0.2205, 0.7207], ["O", 0.112, 0.3076, 0.8479], ["Al", 0.7709, 0.5786, 0.7521], ["O", 0.1463, 0.9561, 0.6998], ["Al", 0.4874, 0.2588, 0.8233], ["O", 0.0906, 0.7105, 0.8192], ["O", 0.8626, 0.04, 0.9493], ["Ti", 0.3632, 0.3732, 0.9357], ["O", 0.653, 0.5801, 0.7176], ["O", 0.3632, 0.7325, 0.6004], ["Al", 0.6482, 0.0735, 0.863], ["O", 0.597, 0.5716, 0.856], ["O", 0.8873, 0.8369, 0.6265], ["O", 0.5923, 0.1356, 0.8156], ["O", 0.483, 0.2254, 0.9383], ["O", 0.5962, 0.0947, 0.4675], ["O", 0.295, 0.0406, 0.9357]]}, "structure_after_r2scan": {"lattice_angstrom": [[11.782, 0.0, 0.0], [0.0, 11.782, 0.0], [0.0, 0.0, 33.122]], "sites_fractional": [["Ga", 0.0374, 0.985, 0.4456], ["In", 0.2574, 0.2534, 0.4546], ["Ga", 0.9631, 0.5135, 0.4463], ["In", 0.2976, 0.7738, 0.446], ["Ga", 0.5017, 0.0094, 0.4373], ["In", 0.7862, 0.2673, 0.4407], ["Ga", 0.4843, 0.4649, 0.4386], ["In", 0.7479, 0.751, 0.45], ["As", 0.107, 0.3776, 0.4104], ["As", 0.3781, 0.1379, 0.3997], ["As", 0.1327, 0.8591, 0.3991], ["As", 0.3947, 0.622, 0.4009], ["As", 0.6202, 0.3605, 0.3971], ["As", 0.9016, 0.1136, 0.404], ["As", 0.6172, 0.8696, 0.4005], ["As", 0.8768, 0.6408, 0.3976], ["Ga", 0.0051, 0.251, 0.3585], ["In", 0.2514, 0.0036, 0.356], ["Ga", 0.0031, 0.7517, 0.3543], ["In", 0.2432, 0.4965, 0.3597], ["Ga", 0.4971, 0.2471, 0.3536], ["In", 0.7534, 0.001, 0.3577], ["Ga", 0.5033, 0.7487, 0.3548], ["In", 0.7476, 0.5018, 0.3555], ["As", 0.1151, 0.125, 0.3112], ["As", 0.385, 0.375, 0.3112], ["As", 0.1151, 0.625, 0.3112], ["As", 0.385, 0.875, 0.3112], ["As", 0.6151, 0.125, 0.3112], ["As", 0.885, 0.375, 0.3112], ["As", 0.6151, 0.625, 0.3112], ["As", 0.885, 0.875, 0.3112], ["Ga", 0.0, 0.0, 0.2668], ["In", 0.25, 0.25, 0.2668], ["Ga", 0.0, 0.5, 0.2668], ["In", 0.25, 0.75, 0.2668], ["Ga", 0.5, 0.0, 0.2668], ["In", 0.75, 0.25, 0.2668], ["Ga", 0.5, 0.5, 0.2668], ["In", 0.75, 0.75, 0.2668], ["As", 0.1151, 0.375, 0.2223], ["As", 0.385, 0.125, 0.2223], ["As", 0.1151, 0.875, 0.2223], ["As", 0.385, 0.625, 0.2223], ["As", 0.6151, 0.375, 0.2223], ["As", 0.885, 0.125, 0.2223], ["As", 0.6151, 0.875, 0.2223], ["As", 0.885, 0.625, 0.2223], ["Ga", 0.0, 0.25, 0.1779], ["In", 0.25, 0.0, 0.1779], ["Ga", 0.0, 0.75, 0.1779], ["In", 0.25, 0.5, 0.1779], ["Ga", 0.5, 0.25, 0.1779], ["In", 0.75, 0.0, 0.1779], ["Ga", 0.5, 0.75, 0.1779], ["In", 0.75, 0.5, 0.1779], ["As", 0.1151, 0.125, 0.1334], ["As", 0.385, 0.375, 0.1334], ["As", 0.1151, 0.625, 0.1334], ["As", 0.385, 0.875, 0.1334], ["As", 0.6151, 0.125, 0.1334], ["As", 0.885, 0.375, 0.1334], ["As", 0.6151, 0.625, 0.1334], ["As", 0.885, 0.875, 0.1334], ["Ga", 0.0048, 0.9978, 0.0926], ["In", 0.2436, 0.2578, 0.0868], ["Ga", 0.9918, 0.5032, 0.0877], ["In", 0.2583, 0.7447, 0.0894], ["Ga", 0.5037, 0.9953, 0.0885], ["In", 0.7436, 0.2557, 0.0882], ["Ga", 0.5026, 0.502, 0.084], ["In", 0.7469, 0.7451, 0.0876], ["As", 0.1004, 0.3765, 0.0391], ["As", 0.3845, 0.1228, 0.0468], ["As", 0.1263, 0.8821, 0.0506], ["As", 0.3826, 0.6284, 0.038], ["As", 0.6275, 0.3792, 0.0349], ["As", 0.8795, 0.1137, 0.0529], ["As", 0.6009, 0.8619, 0.0409], ["As", 0.8667, 0.6104, 0.042], ["Ga", 0.9891, 0.2207, 0.0037], ["In", 0.2441, 0.0142, 0.0004], ["Ga", 0.9916, 0.7581, 0.0164], ["In", 0.2095, 0.5385, 0.9987], ["Ga", 0.4786, 0.2599, 0.004], ["In", 0.7689, 0.9683, 0.0083], ["Ga", 0.4677, 0.7701, 0.9879], ["In", 0.7875, 0.4377, 0.9774], ["Ti", 0.4344, 0.7915, 0.6424], ["Al", 0.1967, 0.9796, 0.8352], ["O", 0.0923, 0.5069, 0.7099], ["Al", 0.8779, 0.5754, 0.6635], ["Al", 0.9054, 0.2334, 0.734], ["Ti", 0.6127, 0.6415, 0.6728], ["O", 0.4872, 0.3746, 0.6931], ["Al", 0.2616, 0.2558, 0.8526], ["O", 0.006, 0.6541, 0.6483], ["Al", 0.855, 0.9883, 0.6138], ["Ti", 0.1564, 0.6097, 0.6716], ["Al", 0.0791, 0.0301, 0.5992], ["O", 0.8875, 0.8121, 0.817], ["O", 0.4796, 0.5482, 0.7755], ["O", 0.9123, 0.5445, 0.9527], ["O", 0.606, 0.3409, 0.842], ["Ti", 0.7281, 0.3213, 0.7994], ["O", 0.4642, 0.6974, 0.6874], ["Ti", 0.0096, 0.7587, 0.6044], ["O", 0.7635, 0.6822, 0.6601], ["O", 0.8732, 0.277, 0.9682], ["O", 0.0784, 0.0988, 0.9845], ["Al", 0.4031, 0.8935, 0.5185], ["Ti", 0.8694, 0.576, 0.904], ["Al", 0.3772, 0.4227, 0.7789], ["O", 0.4075, 0.7435, 0.521], ["Ti", 0.7955, 0.1564, 0.9365], ["O", 0.9545, 0.4933, 0.8681], ["Ti", 0.3293, 0.4059, 0.6829], ["Al", 0.6263, 0.1412, 0.6515], ["O", 0.4248, 0.7283, 0.8803], ["O", 0.4109, 0.0958, 0.7577], ["Al", 0.2041, 0.9075, 0.6541], ["O", 0.4706, 0.3449, 0.5517], ["O", 0.7851, 0.835, 0.5054], ["Ti", 0.4057, 0.1295, 0.9125], ["Al", 0.5274, 0.0216, 0.7838], ["Al", 0.0017, 0.8082, 0.8544], ["Ti", 0.7187, 0.8532, 0.8134], ["O", 0.5045, 0.9291, 0.5545], ["O", 0.9201, 0.8812, 0.9863], ["O", 0.8443, 0.4249, 0.4654], ["O", 0.848, 0.4896, 0.6239], ["O", 0.6959, 0.2876, 0.4948], ["O", 0.2061, 0.9524, 0.7798], ["O", 0.863, 0.5178, 0.7122], ["Al", 0.085, 0.7476, 0.9351], ["O", 0.298, 0.9256, 0.8726], ["O", 0.8053, 0.0727, 0.5068], ["Ti", 0.3147, 0.6279, 0.8973], ["Al", 0.7928, 0.7096, 0.5345], ["Ti", 0.0586, 0.7368, 0.5123], ["O", 0.2926, 0.3593, 0.7377], ["O", 0.5544, 0.7141, 0.9459], ["Ti", 0.3751, 0.6359, 0.7409], ["Al", 0.9846, 0.4962, 0.7473], ["O", 0.7552, 0.6872, 0.8976], ["O", 0.2074, 0.7146, 0.496], ["O", 0.0735, 0.9328, 0.8557], ["Al", 0.2593, 0.0943, 0.7693], ["Ti", 0.0405, 0.0903, 0.6924], ["Ti", 0.178, 0.845, 0.7373], ["O", 0.3477, 0.8548, 0.9689], ["O", 0.6422, 0.9279, 0.7744], ["Ti", 0.2946, 0.6886, 0.5496], ["Al", 0.6054, 0.5753, 0.8043], ["O", 0.607, 0.1345, 0.556], ["O", 0.7097, 0.4731, 0.7858], ["O", 0.2456, 0.5651, 0.8571], ["O", 0.5822, 0.2676, 0.6238], ["O", 0.198, 0.3364, 0.6695], ["O", 0.2036, 0.056, 0.6344], ["O", 0.204, 0.7634, 0.6786], ["Al", 0.2786, 0.4581, 0.5933], ["Al", 0.2509, 0.2172, 0.5631], ["Ti", 0.4538, 0.8844, 0.8607], ["O", 0.2293, 0.1255, 0.8217], ["Ti", 0.6048, 0.9957, 0.585], ["O", 0.2061, 0.3493, 0.5732], ["Al", 0.4261, 0.4411, 0.5175], ["O", 0.8585, 0.3175, 0.825], ["Ti", 0.7074, 0.4532, 0.5017], ["Al", 0.614, 0.4333, 0.8842], ["O", 0.3072, 0.5567, 0.6973], ["Al", 0.7392, 0.7806, 0.6176], ["O", 0.1381, 0.0838, 0.4672], ["O", 0.1678, 0.1664, 0.7345], ["O", 0.3574, 0.9246, 0.6535], ["O", 0.5203, 0.0096, 0.8892], ["O", 0.2031, 0.5506, 0.6262], ["O", 0.3143, 0.7681, 0.7508], ["O", 0.2201, 0.7413, 0.9122], ["O", 0.61, 0.5189, 0.6333], ["Ti", 0.0027, 0.3886, 0.8317], ["O", 0.737, 0.9703, 0.8465], ["O", 0.1321, 0.7083, 0.5643], ["Al", 0.9716, 0.7296, 0.7849], ["O", 0.1397, 0.1115, 0.56], ["O", 0.4883, 0.4306, 0.9123], ["Al", 0.1719, 0.5902, 0.8129], ["O", 0.408, 0.9074, 0.4651], ["O", 0.2841, 0.5208, 0.9394], ["O", 0.0005, 0.622, 0.4853], ["O", 0.0473, 0.7762, 0.7431], ["O", 0.2852, 0.2681, 0.9079], ["O", 0.7408, 0.0733, 0.6303], ["O", 0.7085, 0.1776, 0.8921], ["Al", 0.5296, 0.3957, 0.6422], ["O", 0.5514, 0.4929, 0.4903], ["O", 0.6012, 0.1585, 0.7031], ["O", 0.7322, 0.9043, 0.584], ["O", 0.748, 0.6164, 0.4958], ["O", 0.77, 0.2595, 0.752], ["Al", 0.0037, 0.987, 0.9593], ["O", 0.1073, 0.8782, 0.6135], ["O", 0.7019, 0.0888, 0.9702], ["O", 0.9354, 0.0839, 0.7297], ["O", 0.7359, 0.4586, 0.9141], ["O", 0.0043, 0.2476, 0.6902], ["O", 0.4101, 0.1796, 0.8596], ["O", 0.9042, 0.6061, 0.7736], ["O", 0.3792, 0.1785, 0.6794], ["O", 0.9931, 0.3418, 0.7557], ["O", 0.3659, 0.4, 0.4699], ["O", 0.2663, 0.9349, 0.5291], ["O", 0.981, 0.7247, 0.8985], ["O", 0.0719, 0.4924, 0.7958], ["Ti", 0.1336, 0.3164, 0.7185], ["O", 0.7288, 0.6701, 0.5803], ["O", 0.9319, 0.7357, 0.5543], ["O", 0.6924, 0.6878, 0.7874], ["Al", 0.2625, 0.8931, 0.925], ["O", 0.0933, 0.6782, 0.9813], ["O", 0.4404, 0.9269, 0.8111], ["O", 0.2884, 0.1846, 0.5118], ["O", 0.3354, 0.5338, 0.5491], ["O", 0.713, 0.449, 0.5537], ["O", 0.3698, 0.167, 0.5918], ["O", 0.4922, 0.3092, 0.7708], ["O", 0.3888, 0.4237, 0.628], ["O", 0.3647, 0.3641, 0.9909], ["Ti", 0.6059, 0.697, 0.8939], ["Al", 0.3586, 0.0833, 0.6378], ["O", 0.0017, 0.8945, 0.493], ["O", 0.1147, 0.8972, 0.9429], ["O", 0.5201, 0.0507, 0.6291], ["O", 0.2776, 0.5575, 0.7763], ["O", 0.5906, 0.7912, 0.6348], ["Al", 0.5043, 0.2275, 0.5781], ["O", 0.6013, 0.8069, 0.8529], ["O", 0.9441, 0.9894, 0.5695], ["Al", 0.6754, 0.141, 0.5073], ["O", 0.9781, 0.0515, 0.6416], ["Al", 0.7302, 0.5254, 0.5979], ["O", 0.3513, 0.351, 0.8244], ["Al", 0.878, 0.9532, 0.5216], ["Al", 0.2009, 0.0581, 0.5142], ["Ti", 0.4735, 0.2199, 0.7202], ["O", 0.1183, 0.3104, 0.8495], ["Al", 0.767, 0.5821, 0.7524], ["O", 0.1443, 0.9597, 0.7008], ["Al", 0.4881, 0.2592, 0.823], ["O", 0.0856, 0.7136, 0.8199], ["O", 0.9057, 0.055, 0.9291], ["Ti", 0.3638, 0.378, 0.9367], ["O", 0.6486, 0.5855, 0.7182], ["O", 0.3581, 0.7317, 0.6017], ["Al", 0.6435, 0.0752, 0.8628], ["O", 0.5918, 0.5658, 0.8575], ["O", 0.8828, 0.8375, 0.627], ["O", 0.5853, 0.1319, 0.8154], ["O", 0.4781, 0.2139, 0.9486], ["O", 0.584, 0.0889, 0.4717], ["O", 0.2968, 0.0434, 0.9382]]}, "definitions": "The barrier for holes is the channel's valence edge less the insulator's, and that for electrons is the insulator's conduction edge less the channel's. By our own rule, the glass's valence edge passes over one filled level for every 20 anions, which in oxides usually puts it 0.2 to 0.7 eV under the highest, and with nitrogen can put it further. Its conduction edge passes over up to as many empty levels that are spread over fewer than ten atoms.", "run_times": ["r²SCAN and HSE06 on the channel's crystal in our DFT code (8 atoms): 279 s on 16 vCPUs (AMD EPYC).", "melt, quench and vibrations of the glass with PET-MAD, 6 runs (116 atoms): 2,642 to 3,675 s each on 4 vCPUs (AMD EPYC).", "r²SCAN relaxation of the glass in our DFT code, 6 runs (116 atoms): 158 to 396 s each on 16 vCPUs (AMD EPYC, Intel Xeon).", "levels of the glass in our DFT code, once with HSE06 and twice with dielectric-dependent PBE0, 6 runs (116 atoms): 231 to 496 s each on 16 vCPUs (AMD EPYC, Intel Xeon).", "melt and quench of the insulator on the channel with PET-MAD, 10 runs (262 atoms): 639 to 1,589 s each on 16 vCPUs (AMD EPYC, Intel Xeon).", "r²SCAN relaxation of the stack in our DFT code, 10 runs (262 atoms): 329 to 545 s each on 16 vCPUs (AMD EPYC)."]}